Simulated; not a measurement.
{"formula": "TiPt4Zn2Ga", "space_group": "P4/mmm", "property": "optical response and colour of a metal", "method": {"name": "r²SCAN", "program": "dft", "known_error": "In our tests on 21 metals, its reflectance near 633 nm missed the measured one by 4 percentage points in the median, but by 19 to 28 in copper, TiN and AuAl₂, and in an earlier test by 38 in VN."}, "notes": ["The spectrum is that of independent particles, without local fields or spin–orbit coupling. The free electrons' damping isn't calculated, but taken as 0.1 eV. The transitions between bands are smeared by 0.1 eV, and their lifetimes, which would smooth peaks and dips, are left out.", "A reflectance is a flat surface's at normal incidence, and the colour is that of its mirror reflection in daylight. They and ε are means over polarisations. The film is free-standing and has that mean ε, and the sunlight is AM1.5G. The sphere is far smaller than the wavelength, and a value for a range is a mean over photon energy. The dip is the lowest clear local minimum from 390 to 750 nm, and its place is only rough.", "The lowest plasmon is taken as the first energy at which ε₁ rises through zero with an ε₂ under 2, or under 5 if that zero is sharp. The strongest peak of energy loss can lie far higher. Over 8 eV ε₁ often grazes zero, so the plasmon can be many eV wide, and another zero could have counted. Its energy hasn't been tested against measurement."], "structure": {"cell": {"a": 4.561, "c": 5.649}, "sites": [["Ti", "1a", 0, 0, 0], ["Pt", "4i", 0, 0.5, 0.2535], ["Zn", "1b", 0, 0, 0.5], ["Zn", "1c", 0.5, 0.5, 0], ["Ga", "1d", 0.5, 0.5, 0.5]], "relaxed_in": "r²SCAN", "starting_structure": "a calculated one from the Open Quantum Materials Database"}, "values": {"unscreened_plasma_energy_of_free_electrons_eV": 5.24, "least_unscreened_plasma_energy_over_polarisations_eV": 1.37, "polarisation_of_plasmon_and_onset": "across c", "lowest_plasmon_eV": 13.42, "interband_onset_eV": null, "reflectance_percent": {"450 nm": 54, "550 nm": 50, "633 nm": 50, "650 nm": 50}, "permittivity_at_633_nm": {"ε1": 3.6, "ε2": 19}, "dip_in_reflectance": {"wavelength_nm": 570, "reflectance_percent": 50}, "interband_ε2": {"0.5 eV": 30, "0.75 eV": 24, "1 eV": 34, "1.25 eV": 26, "1.5 eV": 21, "2 eV": 19, "3 eV": 18, "5 eV": 8.9}, "colour_CIELAB": {"L*": 76, "a*": 1, "b*": -3, "C*": 3}, "sunlight_absorbed_by_an_opaque_piece_percent": 42, "daylight_through_a_10_nm_film_percent": 23, "width_of_hyperbolic_range_eV": 0.29, "absorption_of_a_small_sphere_in_water_um2_per_um3": {"400 to 700 nm": 12, "700 to 1350 nm": 5.8}, "mean_interband_ε2_from_800_to_2500_nm": 27}, "ground_state": {"method": "r²SCAN", "program": "dft", "energy_above_hull_meV_per_atom": 61, "magnetic_order": "none"}, "notes_on_the_results": {"notes": ["The free electrons' plasma energy is 5.24 eV (6.3 across c and 1.4 along c). The plasmon is given for light polarised across c, where the crystal conducts best. That polarisation's ε₁ first rises through zero at 1.68 eV, but with an ε₂ of 20 that is too damped to count as a plasmon. The lowest zero that is sharp, or has little loss, is the plasmon at 13.42 eV.", "Up to 8 eV, the mean ε₂ of the transitions between bands has a local peak of 35 at 1.0 eV. For light polarised across c, the ε₂ of the transitions between bands is already over 1 at 0.3 eV, the lowest energy that is looked at, so no onset is given. A clear window, in which it stays under 1 just above the plasmon, is looked for only where the plasmon lies under 5 eV.", "The absorption of a small sphere of it in water has no strong, clear peak between 0.5 and 5 eV, but rises to 54 μm² per μm³ by 5 eV. The sphere's plasmon needs ε₁ near −3.5 and a small ε₂.", "From 0.63 eV to 0.92 eV the crystal is hyperbolic: ε₁ is negative for one polarisation and positive for another, and in both larger in size than ε₂. The loss matters least at 0.84 eV, where ε is −36 + 25i across c and 44 + 33i along c. Its lower end is set by the positive ε₁, and just beyond it ε is 35 + 35i along c. Its upper end is set by the positive ε₁, and just beyond it ε is 49 + 49i along c."]}, "run_times": {"this_property": ["r²SCAN single point with independent-particle optics (8 atoms, 490 k-points, 245-point k-mesh for the optics, 125 bands, k·p interpolation between the k-points): 71 s on 4 vCPUs (AMD EPYC)."]}}